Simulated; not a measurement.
{"formula": "Cs2LiCmCl6", "space_group": "Fm-3m", "property": "electric field gradients and quadrupole couplings", "method": {"name": "r²SCAN+rVV10", "program": "dft", "known_error": "In our tests on 74 crystals, none a known magnet or with a U, 83 quadrupole couplings lay typically 10% from the measured ones, but small ones can be far off, and in four salts with nearly degenerate d orbitals Fe's Mössbauer splittings were mostly 1.6 to 3 times too large."}, "notes": ["The gradients are for atoms at rest. Vzz is the tensor's principal value of largest size. A coupling is the size of eQVzz/h, for the isotope's tabulated quadrupole moment Q (Stone, IAEA, INDC(NDS)-0833, 2021).", "Spin–orbit coupling is left out, which can move the gradients at and beside Cm. In our tests it moved some heavy elements' by next to nothing, and Bi's in Bi₂Se₃ by over half.", "The gradients are those of the magnetic state, whose order, uneven filling of the orbitals or slight distortion can give a site a gradient or an asymmetry that the structure's symmetry forbids. Where it makes a site's atoms differ, the largest is given. An NQR line leaves out the hyperfine field of that order, which would split it.", "The remaining notes are on the crystal's structure and ground state.", "Nearly all the compounds of Cm from which the hull is built are copies of like elements' compounds, so a missing competing phase is likelier than usual.", "The gap of a halide in r²SCAN+rVV10 is typically 25 to 35% too narrow, by our tests.", "With spin–orbit coupling a gap in r²SCAN+rVV10 is usually too narrow, so it needn't be nearer the real one than the gap without.", "r²SCAN+rVV10 can choose the wrong magnetic order, or give one to a crystal that really has none."], "caution": "The crystal's structure or ground state is in some doubt; see the notes after the results.", "values": {"sites": {"Cs": {"Vzz_1e21_V_per_m2": 0.0}, "Li": {"Vzz_1e21_V_per_m2": 0.0}, "Cm": {"Vzz_1e21_V_per_m2": 0.0}, "Cl": {"Vzz_1e21_V_per_m2": 3.69, "asymmetry": 0.0, "Vzz_axis": "along ⟨100⟩ (along its bonds to Cm and Li)", "isotope": "35Cl", "quadrupole_coupling_size_MHz": 7.3, "highest_NQR_line_MHz": 3.65}}}, "structure": {"cell": {"a": 10.49}, "sites": [["Cs", "8c", 0.25, 0.25, 0.25], ["Li", "4a", 0, 0, 0], ["Cm", "4b", 0.5, 0.5, 0.5], ["Cl", "24e", 0.244, 0, 0]], "relaxed_in": "r²SCAN+rVV10", "starting_structure": "a guess, made by putting other elements into another crystal's structure, with its cell estimated from like compounds, by learned potentials and a fit to DFT's volumes"}, "ground_state": {"method": "r²SCAN+rVV10", "program": "dft", "energy_above_hull_meV_per_atom": 0, "magnetic_order": "ferromagnetic", "kind_of_order_is_decided_in_this_method": false}, "notes_on_the_results": {"notes": ["Among the atoms of Cl, Vzz lies along 3 different directions.", "By Löwdin's projections, Cl's p orbital along the axis of Vzz holds 1.79 electrons, and the two across it 1.84 each on average. These counts move charge from anions to cations, so they compare only between sites with like neighbours, and to about 0.03 electron. In our tests an imbalance of under 0.2 electron followed the gradient poorly.", "The remaining notes are on the crystal's structure and ground state.", "The magnetic order is undecided, since the lowest states are too close to rank with confidence. The spins lie 7.4 Å or more apart and hardly couple, so they would be paramagnetic at all but the lowest temperatures."]}, "run_times": {"this_property": ["r²SCAN+rVV10 single point with electric field gradients (10 atoms, 128 k-points, spin-polarised): 88 s on 4 vCPUs (Intel Xeon).", "r²SCAN+rVV10 single point (10 atoms, 128 k-points, spin-polarised): 85 s on 4 vCPUs (Intel Xeon).", "Together these used 12 vCPU-minutes."]}}